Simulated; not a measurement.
{"formula": "Ca2GeO4", "space_group": "Fddd", "property": "Seebeck coefficient against doping and temperature", "of": {"carriers": "holes"}, "method": {"name": "Boltzmann equation at a constant relaxation time, on HSE06's bands with spin–orbit coupling, as our own script fitted them to its levels and r²SCAN's", "program": "The DFT code and BoltzTraP2 26.3.1", "known_error": "In our only tests with gaps over 1 eV in r²SCAN, on three oxides and TiCoSb, whose gaps reach 2.2 eV, it fell short of all 14 measured coefficients, typically by a third."}, "notes": ["BoltzTraP2 interpolated the bands from 164 k-points that symmetry leaves distinct, and misses further points near the edges by about 1 meV.", "Each mass is that of one parabolic band with as many holes and the same conductivity or Seebeck coefficient.", "The values without an axis are for grains of all orientations side by side.", "While one sign of carrier conducts, the coefficient depends on how the relaxation time changes with energy, and not on its length. The second set of values has scattering in proportion to the density of states, which in doped crystals missed measurements by more, nearly always falling short, and sometimes had the wrong sign.", "Doping only moves the Fermi level in the static crystal's bands, which is crude at 10²¹ per cm³. Phonon drag and polarons are left out, and whether the crystal can be so doped or so heated isn't calculated.", "The remaining notes are on the crystal's structure and ground state.", "The gap in r²SCAN is typically 20 to 30% too narrow, by our tests."], "caution": "Some of these results are doubtful; see the notes after them.", "structure": {"origin_choice": 2, "cell": {"a": 6.308, "b": 10.105, "c": 12.242}, "sites": [["Ca", "16f", 0.125, 0.4371, 0.125], ["Ge", "8a", 0.125, 0.125, 0.125], ["O", "32h", 0.0371, 0.2629, 0.447]], "relaxed_in": "r²SCAN", "starting_structure": "a calculated one from the Alexandria database"}, "values": {"net_doping_per_cm3": [1e+18, 1e+19, 1e+20, 1e+21], "seebeck_coefficient_microvolt_per_K": {"300 K": [649, 452, 262, 120], "600 K": [757, 559, 362, 175], "900 K": [803, 605, 407, 212]}, "seebeck_coefficient_with_scattering_by_density_of_states_microvolt_per_K": {"300 K": [562, 365, 175, 31], "600 K": [673, 475, 279, 101], "900 K": [736, 538, 340, 151]}, "seebeck_coefficient_by_axis_microvolt_per_K": {"a": {"300 K": [654, 456, 267, 125], "600 K": [760, 562, 365, 177], "900 K": [803, 604, 406, 210]}, "b": {"300 K": [639, 441, 250, 99], "600 K": [741, 543, 347, 161], "900 K": [797, 599, 401, 209]}, "c": {"300 K": [651, 453, 265, 125], "600 K": [762, 564, 368, 181], "900 K": [808, 609, 411, 216]}}, "conductivity_over_relaxation_time_1e18_per_ohm_m_s": {"300 K": [0.013, 0.13, 1.3, 10], "600 K": [0.0086, 0.086, 0.84, 7.3], "900 K": [0.006, 0.06, 0.59, 5.4]}, "conductivity_over_relaxation_time_by_axis_1e18_per_ohm_m_s": {"a": {"300 K": [0.017, 0.17, 1.6, 13], "600 K": [0.011, 0.11, 1.1, 9.7], "900 K": [0.008, 0.08, 0.79, 7.1]}, "b": {"300 K": [0.0095, 0.095, 0.91, 6.4], "600 K": [0.0054, 0.054, 0.53, 4.3], "900 K": [0.0036, 0.036, 0.36, 3.1]}, "c": {"300 K": [0.013, 0.13, 1.3, 10], "600 K": [0.009, 0.089, 0.88, 7.7], "900 K": [0.0064, 0.064, 0.63, 5.8]}}, "fermi_level_below_the_valence_band_top_eV": {"300 K": [-0.13, -0.07, 0.0, 0.08], "600 K": [-0.33, -0.21, -0.09, 0.04], "900 K": [-0.56, -0.39, -0.21, -0.02]}, "conductivity_mass_in_electron_masses": {"300 K": [2.1, 2.1, 2.2, 2.8], "600 K": [3.3, 3.3, 3.4, 3.9], "900 K": [4.7, 4.7, 4.8, 5.3]}, "seebeck_mass_in_electron_masses": {"300 K": [3.3, 3.4, 3.5, 4.5], "600 K": [3.8, 3.9, 3.9, 3.9], "900 K": [3.7, 3.7, 3.7, 3.6]}, "highest_power_factor_over_relaxation_time_1e10_W_per_m_K2_s": {"300 K": 14, "600 K": 22, "900 K": 24}, "doping_at_that_power_factor_per_cm3": {"300 K": 9e+20, "600 K": 1e+21, "900 K": 1e+21}, "seebeck_coefficient_at_that_power_factor_microvolt_per_K": {"300 K": 123, "600 K": 178, "900 K": 212}, "gap_of_these_bands_eV": 5.4}, "ground_state": {"method": "r²SCAN", "program": "dft", "energy_above_hull_meV_per_atom": 26, "magnetic_order": "none"}, "notes_on_the_results": {"notes": ["The bands are r²SCAN's, corrected by a fit to HSE06's own levels at 38 k-points. Near the edges the fit misses a point that is left out of it by about 2 meV, on average.", "The bands have a gap of 5.40 eV, against a gap of 4.32 eV in r²SCAN with spin–orbit coupling.", "Within 0.3 eV of their top, the valence bands have maxima at a point near k = (0, 0.53, 0) (2 valleys) and at a point near k = (0.6, 0.01, 0.01) (2 valleys, 0.10 eV lower). Here k is in the reciprocal axes of the conventional cell. Valleys with a barrier of under 15 meV between them count as one.", "The highest power factor is sought among the dopings of 10¹⁷ to 10²¹ per cm³ that give the coefficient the carriers' own sign, and leave the Fermi level within 0.5 eV of the gap. At 900 K it is still rising at one of those limits.", "The remaining notes are on the crystal's structure and ground state.", "The crystal lies 26 meV per atom above another structure of this formula, a measured one (COD 2104154) in space group Pnma."]}, "run_times": {"this_property": ["r²SCAN+SOC single point with band energies, 4 runs (14 atoms, 48 k-points): from 9 s (bands at 8 k-points) to 50 s (bands at 123 k-points) on 16 vCPUs (AMD EPYC), summing to 93 s.", "Gaussian-process model of a hybrid's correction to the bands, 3 runs: 1 to 2 s each on 4 vCPUs (AMD EPYC), summing to 5 s.", "HSE06+SOC single point with band energies, 2 runs (14 atoms, 3×3×3 k-mesh, light settings): 84 s (bands at 12 k-points) and 89 s (bands at 18 k-points) on 16 vCPUs (AMD EPYC).", "BoltzTraP2, band interpolation and Boltzmann transport (14 atoms, 12 bands, 164 irreducible k-points): 6 s on 4 vCPUs (AMD EPYC).", "BoltzTraP2, band interpolation and search for valleys (14 atoms, 12 bands, 164 irreducible k-points): 3 s on 4 vCPUs (AMD EPYC).", "Together these used 72 vCPU-minutes."]}}